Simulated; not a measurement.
{"formula": "Na3Ca2NbSe6", "space_group": "C2/m", "property": "effective masses", "method": {"name": "r²SCAN+rVV10 without spin–orbit coupling or phonons, as the bare bands' conductivity masses, averaged over each edge's carriers at 300 K", "program": "The DFT code and BoltzTraP2 26.3.1", "known_error": "In our tests against HSE06 with spin–orbit coupling, r²SCAN's mean masses were 8% off for the electrons of 12 semiconductors and 13% off for the holes of nine, which were mostly too light."}, "notes": ["A carrier's mass is the harmonic mean over directions.", "The distance to the next band is the least at one k-point, among the states within 0.1 eV of the edge.", "Coordinates of k are in the reciprocal axes of the conventional cell."], "caution": "The crystal's structure or ground state is in some doubt; see the notes after the results.", "values": {"electron_mass_mₑ": 1.1, "electron_masses_by_direction_mₑ": {"at 2° from a": 0.96, "along b": 1.0, "at 2° from the normal to the ab plane": 1.6}, "electron_density_of_states_mass_mₑ": 1.8, "effective_density_of_conduction_states_at_300_K_per_cm3": 6.1e+19, "conduction_bottom_at": "zone-boundary point k = (0.5, 0.5, −0.5)", "distance_to_the_next_conduction_band_eV": 0.14, "hole_mass_mₑ": 0.72, "hole_masses_by_direction_mₑ": {"along a": 0.5, "along b": 0.57, "normal to the ab plane": 2.5}, "hole_density_of_states_mass_mₑ": 1.2, "effective_density_of_valence_states_at_300_K_per_cm3": 3.3e+19, "valence_top_at": "Γ", "distance_to_the_next_valence_band_eV": 0.0}, "structure": {"cell": {"a": 7.036, "b": 12.19, "c": 7.169, "beta": 109.31}, "sites": [["Na", "2a", 0, 0, 0], ["Na", "4g", 0, 0.328, 0], ["Ca", "4h", 0, 0.1664, 0.5], ["Nb", "2d", 0, 0.5, 0.5], ["Se", "4i", 0.2748, 0, 0.7258], ["Se", "8j", 0.2281, 0.348, 0.7283]], "relaxed_in": "r²SCAN+rVV10", "starting_structure": "a calculated one from the Alexandria database"}, "ground_state": {"method": "r²SCAN+rVV10", "program": "dft", "energy_above_hull_meV_per_atom": 29, "magnetic_order": "none"}, "notes_on_the_results": {"notes": ["The remaining notes are on the crystal's structure and ground state.", "At its size, the gap in r²SCAN+rVV10 is typically 20 to 40% too narrow, by our tests, and can be under half the real one."]}, "run_times": {"this_property": ["r²SCAN+rVV10 single point with band energies, 6 runs (12 atoms, 100 k-points): from 10 s (bands at 117 k-points) to 26 s (bands at 320 k-points) on 16 vCPUs, summing to 1.9 min.", "BoltzTraP2, band interpolation and Boltzmann transport (12 atoms, 6 bands, 701 irreducible k-points): 39 s on 4 vCPUs (AMD EPYC).", "Together these used 32 vCPU-minutes."]}}